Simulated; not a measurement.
{"formula": "La2ZnZrO6", "space_group": "R-3", "property": "electronic permittivity and Born charges", "method": {"name": "HSE06 perturbation theory, with the ions held, on the structure from r²SCAN", "program": "dft", "known_error": "In our tests of HSE06 on 19 crystals without moments, the electronic permittivity was typically 2% from the measured one, and at worst 35% too low."}, "notes": ["The indices and the reflectance, at normal incidence, hold well below the gap and above the vibrations, and the polarisability is by Clausius and Mossotti's relation. A single permittivity is a mean over directions, and the single index and the reflectance follow from the mean electronic permittivity. The principal indices are listed lowest first, and the birefringence is their spread.", "Tensors have x along a and y in the plane of a and b, and a Born tensor is that of the atom at its site's listed position, with a row for each direction of the field.", "The remaining notes are on the crystal's structure and ground state.", "The gap in r²SCAN is typically 20 to 30% too narrow, by our tests."], "caution": "Some of these results are doubtful; see the notes after them.", "values": {"electronic_permittivity": 4.39, "refractive_index": 2.09, "principal_refractive_indices": [2.026, 2.128, 2.128], "birefringence": 0.102, "reflectance_below_the_gap": 0.125, "electronic_polarisability_Å3_per_formula_unit": 16.8, "electronic_permittivity_tensor": [[4.53, 0, 0], [0, 4.53, 0], [0, 0, 4.1]], "born_charges_e": [{"site": "La", "mean": 4.15, "tensor": [[4.45, 0.17, 0], [-0.17, 4.45, 0], [0, 0, 3.55]]}, {"site": "Zn", "mean": 2.61, "tensor": [[2.66, -0.05, 0], [0.05, 2.66, 0], [0, 0, 2.51]]}, {"site": "Zr", "mean": 5.06, "tensor": [[5.32, -0.37, 0], [0.37, 5.32, 0], [0, 0, 4.53]]}, {"site": "O", "mean": -2.66, "tensor": [[-2.57, -0.17, 0.32], [-0.19, -3.05, 0.38], [0.33, 0.41, -2.36]]}]}, "structure": {"cell": {"a": 5.782, "c": 13.79}, "sites": [["La", "6c", 0, 0, 0.2462], ["Zn", "3a", 0, 0, 0], ["Zr", "3b", 0, 0, 0.5], ["O", "18f", 0.0015, 0.4097, 0.2493]], "relaxed_in": "r²SCAN", "starting_structure": "a calculated one from the Alexandria database"}, "ground_state": {"method": "r²SCAN", "program": "dft", "energy_above_hull_meV_per_atom": 57, "magnetic_order": "none"}, "notes_on_the_results": {"notes": ["The structure's stability wasn't tested in HSE06. In r²SCAN a vibration at Γ is imaginary, at 42i cm⁻¹."]}, "run_times": {"this_property": ["HSE06 single point (10 atoms, 3×3×3 k-mesh): 10 s on 16 vCPUs (Intel Xeon).", "HSE06 DFPT permittivity and Born charges with their ground state (10 atoms, 3×3×3 k-mesh, further k-points of its own for the field's response): 48 s on 16 vCPUs (Intel Xeon).", "Together these used 15 vCPU-minutes."]}}